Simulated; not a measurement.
{"material": "TiCr₂ on InGaP₂(001)", "family": "metallic compounds on III–V and II–VI semiconductors", "design": {"semiconductor": "InGaP2", "face": "(001)", "contact": "TiCr2"}, "name": "TiCr₂ on InGaP₂(001)", "semiconductor": "InGaP2", "semiconductor_face": "(001)", "contact": "TiCr2", "contact_structure": "relaxed from COD 1525361", "contact_space_group": "P6_3/mmc", "spin": "none, so any magnetic order is left out", "terminating_element": null, "segregated_element": null, "method": "Periodic cells of alternating semiconductor and contact, each with two interfaces and its own orientation of the contact, which takes the strain. The learned potential PET-MAD chose each cell's endings and arrangement. Our DFT code then relaxed all but the semiconductor's middle in r²SCAN (PAW, 480 eV). A barrier joins r²SCAN's Fermi level to the bulk's HSE06 band edges through the electrostatic potential in that middle, with spin–orbit coupling in the valence edge. It and the interface energy are means of the cell's two interfaces. The interface energy is against the bulk semiconductor and the strained contact, whose strain energy is the learned potential's, at the chemical potentials given, which are in the middle of any range that is left free, and against the pure element for any added atoms. That with no reservoir has each cell at the potentials that favour it least, of those that the two crystals allow with the difference between the two mixed elements held as given. A relaxation has settled once its forces are under 0.12 eV/Å and the next step promises under 0.03 eV, or once they are under 0.35 eV/Å and two steps have gained under 0.03 eV.", "check_against_measurements": {"summary": "This method failed its comparison with measurements on such contacts. Against 47 published barriers of cleanly laid contacts on III–V crystals, nearly all pure metals and two on an antimony-covered face, it was 0.30 eV off (root mean square), and 0.19 eV too low on average. The difference between two contacts on one crystal was 0.22 eV off, which is worse than the 0.17 eV of predicting none, though the difference between two semiconductors under one metal did beat that. These compounds, the ordered alloys and interface energies are unchecked. So these values are this method's, and aren't known to be a real contact's.", "properties": {}}, "notes": ["every interface is clean and at 0 K; the search lets the outer 3 to 4 Å of each crystal mix, which for a reactive metal can take up most or all of the contact, as that may be only 11 Å thick", "the search is short and can miss the lowest arrangement, and the barriers have no image lowering or band bending", "the k-mesh is shifted to leave out the zone's centre, so states at a band's very edge aren't sampled; a negative barrier means that the Fermi level lies in the band, and its size is rough", "VASP supplied the band edges' small steps from the k-mesh to the true extrema, and the spin–orbit shift", "the two mixed elements' chemical potentials differ as the energies of formation of InP and GaP do, or as nearly as the contact allows", "InGaP₂ is an ordered crystal, which stands for the alloy with equal parts"], "caution": "Some of these results are doubtful; see the notes after them.", "electron_barrier_eV": 0.8, "hole_barrier_eV": 0.94, "hse06_band_gap_eV": 1.73, "interface_energy_J_per_m2": -0.2, "interface_energy_with_no_reservoir_J_per_m2": 0.1, "values_are": "means over the cells", "cells_without_a_result": 0, "barrier_standard_error_eV": 0.11, "barrier_standard_error_is": "from the difference between a cell's two interfaces", "chemical_potentials_against_the_elements_eV": {"In": -0.35, "Ga": -0.64, "P": -0.35, "Ti": -0.12, "Cr": -0.06}, "cells": [{"contact_face": "(10-10)", "contact_strains_percent": [1.8, -2.9], "area_angstrom2": 112.1, "formula": "Cr81Ga28In28P65Ti49", "electron_barrier_eV": 0.82, "hole_barrier_eV": 0.92, "interface_energy_J_per_m2": -0.27, "k_mesh": [4, 2, 1], "largest_force_eV_per_angstrom": 0.113, "relaxation_settled": true, "thickest_mixed_layer_angstrom": 2.1, "contact_atoms": 130, "contact_atoms_over_3.6_angstrom_from_the_semiconductors": 85, "structure_from_the_learned_potential": {"lattice_angstrom": [[4.002, 8.004, 0.0], [-12.006, 4.002, 0.0], [-3.951, -2.855, 39.614]], "species": ["Cr", "Cr", "Cr", "Cr", "Cr", "Cr", "Cr", "Cr", "Cr", "Cr", "Cr", "Cr", "Ti", "Ti", "Ti", "Ti", "Cr", "Ti", "Cr", "Cr", "Ti", "P", "Ti", "P", "Ti", "P", "Ti", "P", "Ti", "Ti", "P", "P", "P", "P", "Ti", "In", "In", "In", "In", "In", "In", "In", "P", "P", "P", "P", "P", "P", "P", "Ga", "Ga", "Ga", "Ga", "Ga", "Ga", "Ga", "P", "P", "P", "P", "P", "P", "P", "In", "In", "In", "In", "In", "In", "In", "P", "P", "P", "P", "P", "P", "P", "Ga", "Ga", "Ga", "Ga", "Ga", "Ga", "Ga", "P", "P", "P", "P", "P", "P", "P", "In", "In", "In", "In", "In", "In", "In", "P", "P", "P", "P", "P", "P", "P", "Ga", "Ga", "Ga", "Ga", "Ga", "Ga", "Ga", "P", "P", "P", "P", "P", "P", "P", "In", "In", "In", "In", "In", "In", "In", "P", "P", "P", "P", "P", "P", "P", "Ga", "Ga", "Ga", "Ga", "Ga", "Ti", "P", "Ga", "Ga", "P", "P", "Cr", "P", "P", "P", "P", "Cr", "Cr", "Cr", "Cr", "Cr", "P", "Cr", "Ti", "Ti", "Ti", "Cr", "Ti", "Ti", "Ti", "Cr", "Cr", "Cr", "Cr", "Ti", "Ti", "Ti", "Ti", "Ti", "Ti", "Cr", "Cr", "Cr", "Cr", "Cr", "Cr", "Cr", "Cr", "Cr", "Cr", "Cr", "Cr", "Cr", "Cr", "Cr", "Cr", "Cr", "Cr", "Ti", "Ti", "Ti", "Ti", "Ti", "Ti", "Cr", "Cr", "Cr", "Cr", "Cr", "Cr", "Ti", "Ti", "Ti", "Ti", "Ti", "Ti", "Cr", "Cr", "Cr", "Cr", "Cr", "Cr", "Cr", "Cr", "Cr", "Cr", "Cr", "Cr", "Cr", "Cr", "Cr", "Cr", "Cr", "Cr", "Ti", "Ti", "Ti", "Ti", "Ti", "Ti", "Cr", "Cr", "Cr", "Cr", "Cr", "Cr", "Ti", "Ti", "Ti", "Ti", "Ti", "Ti", "Cr", "Cr", "Cr", "Cr", "Cr", "Cr"], "cartesian_positions_angstrom": [[-8.347, 4.699, -15.262], [-2.352, 2.737, -15.244], [1.038, 4.735, -15.212], [-4.99, 6.713, -15.18], [-1.697, 8.73, -15.182], [-7.642, 10.732, -15.126], [-1.327, 4.746, -14.56], [0.044, 2.734, -14.55], [-4.024, 8.71, -14.51], [-2.615, 6.677, -14.49], [-10.733, 4.754, -14.392], [-5.326, 10.678, -14.326], [-1.456, 0.523, -13.864], [-9.297, 6.917, -13.853], [-4.054, 4.48, -13.816], [0.066, 6.953, -13.832], [-4.084, 1.773, -13.819], [-6.719, 8.431, -13.756], [2.716, 5.706, -13.742], [-6.672, 5.707, -13.716], [-6.696, 2.981, -13.557], [-8.781, 4.597, -12.984], [-1.976, 3.001, -12.529], [-1.881, 5.646, -12.476], [-4.596, 6.879, -12.432], [0.247, 1.822, -12.437], [0.714, 4.522, -12.435], [-4.616, 9.369, -12.4], [-2.046, 8.358, -12.398], [-7.328, 11.114, -12.327], [-8.587, 8.401, -11.954], [1.91, 6.937, -11.958], [0.625, 8.793, -11.935], [-5.63, 4.668, -11.858], [-7.635, 6.2, -11.472], [-10.317, 5.278, -10.128], [-1.996, 9.913, -10.026], [-1.983, 6.738, -9.91], [-5.99, 10.226, -9.881], [-2.083, 2.454, -9.799], [2.035, 5.564, -9.759], [-5.661, 6.584, -9.649], [-8.029, 5.989, -8.643], [-0.043, 5.996, -8.378], [-3.976, 10.019, -8.362], [-0.027, 1.933, -8.334], [-4.075, 2.055, -8.296], [-7.981, 9.942, -8.271], [-3.788, 6.012, -8.193], [-7.998, 4.046, -7.135], [-8.028, 7.914, -7.075], [-4.016, 3.978, -6.94], [-3.967, 8.048, -6.954], [-0.02, -0.024, -6.983], [-0.01, 3.973, -7.045], [0.019, 8.02, -7.04], [-9.976, 4.012, -5.746], [-10.01, 7.986, -5.741], [-6.049, 4.028, -5.725], [-6.022, 7.986, -5.733], [1.988, 8.0, -5.705], [-1.984, 3.99, -5.698], [-1.963, 8.019, -5.691], [-6.003, 10.005, -4.164], [-10.005, 6.003, -4.164], [-6.003, 2.001, -4.164], [-6.003, 6.003, -4.164], [2.001, 6.003, -4.164], [-2.001, 2.001, -4.164], [-2.001, 6.003, -4.164], [-4.002, 10.005, -2.616], [-8.004, 6.003, -2.616], [-4.002, 2.001, -2.616], [-4.002, 6.003, -2.616], [-8.004, 10.005, -2.616], [0.0, 2.001, -2.616], [0.0, 6.003, -2.616], [-8.004, 4.002, -1.308], [-8.004, 8.004, -1.308], [-4.002, 4.002, -1.308], [-4.002, 8.004, -1.308], [0.0, 0.0, -1.308], [0.0, 4.002, -1.308], [0.0, 8.004, -1.308], [-10.005, 4.002, 0.0], [-10.005, 8.004, 0.0], [-6.003, 4.002, 0.0], [-6.003, 8.004, 0.0], [2.001, 8.004, 0.0], [-2.001, 4.002, 0.0], [-2.001, 8.004, 0.0], [-6.003, 10.005, 1.549], [-10.005, 6.003, 1.549], [-6.003, 2.001, 1.549], [-6.003, 6.003, 1.549], [2.001, 6.003, 1.549], [-2.001, 2.001, 1.549], [-2.001, 6.003, 1.549], [-4.002, 10.005, 3.098], [-8.004, 6.003, 3.098], [-4.002, 2.001, 3.098], [-4.002, 6.003, 3.098], [-8.004, 10.005, 3.098], [0.0, 2.001, 3.098], [0.0, 6.003, 3.098], [-8.004, 4.002, 4.406], [-8.004, 8.004, 4.406], [-4.002, 4.002, 4.406], [-4.002, 8.004, 4.406], [0.0, 0.0, 4.406], [0.0, 4.002, 4.406], [0.0, 8.004, 4.406], [-9.986, 3.93, 5.71], [-9.985, 7.992, 5.694], [-6.006, 4.014, 5.744], [-5.99, 7.984, 5.794], [2.019, 7.965, 5.656], [-2.013, 4.049, 5.686], [-2.058, 8.049, 5.734], [-1.955, 1.991, 7.114], [-10.008, 5.963, 7.179], [2.117, 5.997, 7.234], [-2.259, 6.043, 7.26], [-2.045, 10.037, 7.344], [-5.981, 5.967, 7.379], [-5.929, 9.993, 7.385], [-0.087, 5.994, 8.481], [-3.895, 1.95, 8.67], [0.001, 1.795, 8.701], [-8.077, 6.014, 8.829], [-7.914, 10.168, 9.005], [-3.968, 10.186, 9.089], [-4.096, 5.736, 9.11], [-0.199, 3.92, 9.56], [0.099, 7.899, 9.807], [-8.231, 8.019, 9.983], [-8.657, 4.202, 10.254], [-4.09, 3.546, 10.441], [-11.658, 4.197, 10.621], [1.616, 4.526, 10.828], [-4.011, 7.256, 10.938], [-6.107, 10.119, 10.962], [-1.822, 8.534, 10.989], [-1.807, 3.608, 11.233], [-3.586, 9.894, 11.468], [2.364, 7.874, 12.063], [-6.948, 7.774, 12.089], [-10.262, 5.786, 12.1], [-0.934, 5.913, 12.269], [0.018, 7.967, 12.378], [-5.149, 2.187, 12.4], [-7.956, 5.764, 12.49], [1.314, 5.906, 12.512], [-9.205, 7.805, 12.536], [-6.698, 3.797, 12.614], [-5.111, 8.837, 12.865], [-9.304, 3.591, 13.002], [0.029, 3.604, 13.004], [-2.521, 2.093, 13.026], [-2.748, 4.85, 13.005], [-7.917, 10.123, 13.092], [-5.279, 6.06, 13.095], [-2.633, 7.578, 13.172], [0.044, 0.872, 13.251], [-0.6, 8.908, 14.458], [2.06, 4.869, 14.486], [-7.348, 4.886, 14.534], [-3.206, 10.093, 14.491], [-4.734, 3.635, 14.536], [-9.875, 6.097, 14.585], [1.969, 7.646, 14.587], [-7.339, 7.633, 14.58], [-0.535, 6.108, 14.668], [-5.893, 9.836, 15.127], [-4.627, 7.893, 15.139], [-2.003, 3.89, 15.131], [-3.296, 5.832, 15.161], [-11.286, 3.853, 15.199], [-0.61, 1.872, 15.198], [-2.97, 1.888, 15.908], [-5.638, 5.88, 15.923], [-8.263, 9.873, 15.926], [0.378, 3.868, 15.932], [-2.286, 7.876, 15.925], [-8.949, 3.846, 15.922], [-7.986, 5.9, 16.702], [1.376, 5.884, 16.683], [-5.308, 1.889, 16.648], [-9.264, 7.864, 16.677], [0.07, 7.863, 16.681], [-6.618, 3.849, 16.672], [2.795, 8.115, 17.355], [-3.892, 4.116, 17.319], [-6.534, 8.127, 17.336], [-10.692, 5.624, 17.358], [-1.368, 5.61, 17.354], [-4.021, 9.62, 17.315], [-1.291, 2.866, 17.349], [-3.956, 6.868, 17.345], [-6.609, 10.875, 17.36], [-8.618, 6.873, 18.756], [0.715, 6.868, 18.747], [-5.96, 2.871, 18.734], [0.786, 4.11, 18.768], [-1.888, 8.114, 18.75], [-8.556, 4.108, 18.77], [-8.681, 9.626, 18.766], [-3.355, 1.626, 18.752], [-6.023, 5.631, 18.763], [-1.934, 3.846, 19.442], [-4.603, 7.853, 19.444], [-11.269, 3.848, 19.459], [-0.632, 1.886, 19.456], [-3.308, 5.887, 19.441], [-5.968, 9.889, 19.451], [-4.288, 3.872, 20.162], [-6.947, 7.877, 20.191], [2.39, 7.869, 20.177], [-0.956, 5.861, 20.172], [-3.629, 9.868, 20.172], [-10.293, 5.868, 20.19], [-9.304, 7.884, 20.916], [0.034, 7.883, 20.888], [-6.643, 3.89, 20.898], [1.403, 5.845, 20.901], [-5.272, 1.852, 20.884], [-7.943, 5.86, 20.914], [-2.537, 2.11, 21.581], [-5.229, 6.121, 21.592], [-7.884, 10.103, 21.593], [-0.004, 3.623, 21.605], [-2.696, 7.623, 21.575], [-9.357, 3.624, 21.595], [-2.62, 4.871, 21.606], [-5.292, 8.869, 21.638], [0.054, 0.866, 21.625], [2.037, 4.852, 22.994], [-0.609, 8.871, 22.913], [-7.282, 4.873, 22.953], [-0.552, 6.109, 22.999], [-3.22, 10.117, 22.993], [-9.891, 6.112, 23.048], [1.983, 7.61, 22.992], [-4.676, 3.625, 22.985], [-7.372, 7.632, 23.07], [-3.284, 5.844, 23.648], [-5.942, 9.856, 23.727], [-0.574, 1.842, 23.695], [-1.953, 3.894, 23.679], [-4.683, 7.904, 23.709], [-11.301, 3.889, 23.69]]}, "structure_relaxed_in_r2scan": {"lattice_angstrom": [[4.002, 8.004, 0.0], [-12.006, 4.002, 0.0], [-3.992, -2.871, 39.557]], "species": ["Cr", "Cr", "Cr", "Cr", "Cr", "Cr", "Cr", "Cr", "Cr", "Cr", "Cr", "Cr", "Ti", "Ti", "Ti", "Ti", "Cr", "Ti", "Cr", "Cr", "Ti", "P", "Ti", "P", "Ti", "P", "Ti", "P", "Ti", "Ti", "P", "P", "P", "P", "Ti", "In", "In", "In", "In", "In", "In", "In", "P", "P", "P", "P", "P", "P", "P", "Ga", "Ga", "Ga", "Ga", "Ga", "Ga", "Ga", "P", "P", "P", "P", "P", "P", "P", "In", "In", "In", "In", "In", "In", "In", "P", "P", "P", "P", "P", "P", "P", "Ga", "Ga", "Ga", "Ga", "Ga", "Ga", "Ga", "P", "P", "P", "P", "P", "P", "P", "In", "In", "In", "In", "In", "In", "In", "P", "P", "P", "P", "P", "P", "P", "Ga", "Ga", "Ga", "Ga", "Ga", "Ga", "Ga", "P", "P", "P", "P", "P", "P", "P", "In", "In", "In", "In", "In", "In", "In", "P", "P", "P", "P", "P", "P", "P", "Ga", "Ga", "Ga", "Ga", "Ga", "Ti", "P", "Ga", "Ga", "P", "P", "Cr", "P", "P", "P", "P", "Cr", "Cr", "Cr", "Cr", "Cr", "P", "Cr", "Ti", "Ti", "Ti", "Cr", "Ti", "Ti", "Ti", "Cr", "Cr", "Cr", "Cr", "Ti", "Ti", "Ti", "Ti", "Ti", "Ti", "Cr", "Cr", "Cr", "Cr", "Cr", "Cr", "Cr", "Cr", "Cr", "Cr", "Cr", "Cr", "Cr", "Cr", "Cr", "Cr", "Cr", "Cr", "Ti", "Ti", "Ti", "Ti", "Ti", "Ti", "Cr", "Cr", "Cr", "Cr", "Cr", "Cr", "Ti", "Ti", "Ti", "Ti", "Ti", "Ti", "Cr", "Cr", "Cr", "Cr", "Cr", "Cr", "Cr", "Cr", "Cr", "Cr", "Cr", "Cr", "Cr", "Cr", "Cr", "Cr", "Cr", "Cr", "Ti", "Ti", "Ti", "Ti", "Ti", "Ti", "Cr", "Cr", "Cr", "Cr", "Cr", "Cr", "Ti", "Ti", "Ti", "Ti", "Ti", "Ti", "Cr", "Cr", "Cr", "Cr", "Cr", "Cr"], "cartesian_positions_angstrom": [[-8.314, 4.716, -15.276], [-2.33, 2.749, -15.184], [1.091, 4.78, -15.186], [-4.966, 6.729, -15.155], [-1.654, 8.764, -15.135], [-7.598, 10.77, -15.111], [-1.282, 4.736, -14.548], [0.051, 2.767, -14.526], [-3.978, 8.726, -14.468], [-2.604, 6.734, -14.438], [-10.702, 4.8, -14.397], [-5.283, 10.691, -14.37], [-1.423, 0.532, -13.794], [-9.248, 6.948, -13.89], [-4.021, 4.514, -13.825], [0.096, 6.961, -13.819], [-4.081, 1.812, -13.761], [-6.727, 8.467, -13.74], [2.784, 5.728, -13.701], [-6.637, 5.727, -13.722], [-6.668, 3.004, -13.581], [-8.758, 4.628, -13.001], [-1.944, 3.037, -12.508], [-1.821, 5.637, -12.475], [-4.61, 6.898, -12.424], [0.263, 1.87, -12.386], [0.72, 4.515, -12.456], [-4.679, 9.38, -12.363], [-2.088, 8.364, -12.395], [-6.923, 11.285, -12.361], [-8.652, 8.331, -11.921], [1.844, 6.903, -11.947], [0.573, 8.779, -11.877], [-5.563, 4.638, -11.873], [-7.587, 6.196, -11.501], [-10.306, 5.261, -10.059], [-2.005, 9.953, -10.076], [-2.025, 6.753, -9.924], [-5.965, 10.21, -9.882], [-2.07, 2.482, -9.791], [1.998, 5.598, -9.735], [-5.657, 6.568, -9.637], [-8.046, 5.971, -8.634], [-0.084, 5.992, -8.36], [-3.958, 10.005, -8.359], [-0.037, 1.945, -8.315], [-4.09, 2.046, -8.316], [-7.983, 9.95, -8.299], [-3.794, 6.004, -8.164], [-8.013, 4.027, -7.132], [-8.038, 7.914, -7.098], [-4.032, 3.962, -6.946], [-3.973, 8.048, -6.951], [-0.024, -0.023, -6.986], [-0.025, 3.975, -7.031], [0.012, 8.018, -7.048], [-9.987, 4.006, -5.738], [-10.013, 7.992, -5.738], [-6.061, 4.023, -5.721], [-6.033, 7.989, -5.737], [1.982, 7.998, -5.706], [-2.003, 3.988, -5.691], [-1.968, 8.016, -5.686], [-6.003, 10.005, -4.164], [-10.005, 6.003, -4.164], [-6.003, 2.001, -4.164], [-6.003, 6.003, -4.164], [2.001, 6.003, -4.164], [-2.001, 2.001, -4.164], [-2.001, 6.003, -4.164], [-4.002, 10.005, -2.616], [-8.004, 6.003, -2.616], [-4.002, 2.001, -2.616], [-4.002, 6.003, -2.616], [-8.004, 10.005, -2.616], [0.0, 2.001, -2.616], [0.0, 6.003, -2.616], [-8.004, 4.002, -1.308], [-8.004, 8.004, -1.308], [-4.002, 4.002, -1.308], [-4.002, 8.004, -1.308], [0.0, 0.0, -1.308], [0.0, 4.002, -1.308], [0.0, 8.004, -1.308], [-10.005, 4.002, 0.0], [-10.005, 8.004, 0.0], [-6.003, 4.002, 0.0], [-6.003, 8.004, 0.0], [2.001, 8.004, 0.0], [-2.001, 4.002, 0.0], [-2.001, 8.004, 0.0], [-6.003, 10.005, 1.549], [-10.005, 6.003, 1.549], [-6.003, 2.001, 1.549], [-6.003, 6.003, 1.549], [2.001, 6.003, 1.549], [-2.001, 2.001, 1.549], [-2.001, 6.003, 1.549], [-4.002, 10.005, 3.098], [-8.004, 6.003, 3.098], [-4.002, 2.001, 3.098], [-4.002, 6.003, 3.098], [-8.004, 10.005, 3.098], [0.0, 2.001, 3.098], [0.0, 6.003, 3.098], [-8.004, 4.002, 4.406], [-8.004, 8.004, 4.406], [-4.002, 4.002, 4.406], [-4.002, 8.004, 4.406], [0.0, 0.0, 4.406], [0.0, 4.002, 4.406], [0.0, 8.004, 4.406], [-9.986, 3.93, 5.712], [-9.986, 7.995, 5.691], [-6.011, 4.0, 5.745], [-5.989, 7.971, 5.797], [2.011, 7.977, 5.654], [-2.011, 4.05, 5.685], [-2.053, 8.038, 5.74], [-1.965, 1.998, 7.118], [-9.959, 5.966, 7.182], [2.096, 6.004, 7.216], [-2.248, 6.029, 7.275], [-2.062, 10.02, 7.355], [-5.956, 5.947, 7.393], [-5.934, 9.982, 7.378], [-0.073, 6.0, 8.512], [-3.907, 1.945, 8.67], [0.02, 1.808, 8.667], [-8.046, 5.985, 8.867], [-7.957, 10.151, 8.946], [-4.0, 10.161, 9.096], [-4.066, 5.661, 9.114], [-0.157, 3.914, 9.58], [0.134, 7.92, 9.828], [-8.218, 8.017, 9.958], [-8.833, 4.18, 10.217], [-4.073, 3.473, 10.516], [-11.69, 4.16, 10.537], [1.647, 4.537, 10.855], [-3.868, 7.088, 10.983], [-6.152, 10.124, 11.084], [-1.846, 8.55, 10.968], [-1.756, 3.6, 11.246], [-3.602, 9.983, 11.479], [2.395, 7.888, 12.066], [-6.923, 7.795, 12.078], [-10.262, 5.738, 12.01], [-0.901, 5.938, 12.269], [0.039, 8.022, 12.374], [-5.124, 2.126, 12.494], [-7.924, 5.745, 12.46], [1.353, 5.916, 12.534], [-9.178, 7.78, 12.573], [-6.636, 3.815, 12.609], [-5.093, 8.837, 12.929], [-9.27, 3.595, 13.093], [0.071, 3.595, 13.02], [-2.541, 2.133, 13.047], [-2.721, 4.879, 12.996], [-7.912, 10.141, 13.177], [-5.253, 6.108, 13.167], [-2.638, 7.639, 13.194], [0.047, 0.904, 13.271], [-0.609, 8.943, 14.479], [2.061, 4.861, 14.485], [-7.345, 4.906, 14.516], [-3.194, 10.123, 14.532], [-4.704, 3.677, 14.583], [-9.853, 6.103, 14.55], [1.948, 7.659, 14.59], [-7.34, 7.64, 14.588], [-0.537, 6.133, 14.663], [-5.894, 9.861, 15.153], [-4.614, 7.921, 15.162], [-1.985, 3.913, 15.142], [-3.288, 5.856, 15.163], [-11.287, 3.896, 15.204], [-0.604, 1.875, 15.199], [-2.948, 1.921, 15.918], [-5.619, 5.906, 15.934], [-8.264, 9.89, 15.929], [0.367, 3.876, 15.911], [-2.29, 7.894, 15.925], [-8.946, 3.862, 15.915], [-7.978, 5.916, 16.676], [1.374, 5.902, 16.655], [-5.296, 1.916, 16.653], [-9.279, 7.878, 16.649], [0.058, 7.89, 16.657], [-6.614, 3.865, 16.659], [2.788, 8.136, 17.34], [-3.886, 4.144, 17.328], [-6.545, 8.14, 17.333], [-10.685, 5.647, 17.34], [-1.358, 5.645, 17.348], [-4.019, 9.643, 17.323], [-1.284, 2.892, 17.344], [-3.954, 6.892, 17.354], [-6.61, 10.896, 17.353], [-8.622, 6.888, 18.736], [0.715, 6.888, 18.724], [-5.952, 2.89, 18.722], [0.782, 4.126, 18.746], [-1.887, 8.131, 18.744], [-8.554, 4.126, 18.751], [-8.686, 9.65, 18.743], [-3.351, 1.648, 18.742], [-6.026, 5.654, 18.75], [-1.933, 3.87, 19.434], [-4.607, 7.87, 19.438], [-11.272, 3.865, 19.429], [-0.635, 1.912, 19.433], [-3.306, 5.91, 19.434], [-5.97, 9.907, 19.433], [-4.285, 3.894, 20.15], [-6.952, 7.894, 20.167], [2.386, 7.888, 20.15], [-0.955, 5.884, 20.157], [-3.624, 9.888, 20.156], [-10.293, 5.884, 20.161], [-9.3, 7.9, 20.878], [0.026, 7.904, 20.862], [-6.638, 3.908, 20.878], [1.396, 5.864, 20.865], [-5.27, 1.87, 20.86], [-7.941, 5.872, 20.886], [-2.543, 2.133, 21.561], [-5.227, 6.133, 21.579], [-7.886, 10.126, 21.556], [-0.013, 3.644, 21.576], [-2.695, 7.642, 21.569], [-9.36, 3.641, 21.566], [-2.619, 4.885, 21.59], [-5.288, 8.885, 21.601], [0.05, 0.89, 21.584], [2.035, 4.873, 22.948], [-0.614, 8.891, 22.897], [-7.288, 4.895, 22.936], [-0.557, 6.135, 22.994], [-3.216, 10.137, 22.969], [-9.888, 6.125, 23.009], [1.979, 7.63, 22.951], [-4.694, 3.636, 22.972], [-7.369, 7.642, 23.023], [-3.286, 5.845, 23.659], [-5.944, 9.857, 23.675], [-0.585, 1.862, 23.675], [-1.953, 3.921, 23.671], [-4.667, 7.923, 23.688], [-11.306, 3.908, 23.648]]}}, {"contact_face": "(0001)", "contact_strains_percent": [-1.1, -4.8], "area_angstrom2": 96.1, "formula": "Cr60Ga24In24P56Ti37", "electron_barrier_eV": 0.78, "hole_barrier_eV": 0.95, "interface_energy_J_per_m2": -0.12, "rough_electron_barriers_at_the_semiconductors_upper_and_lower_faces_from_the_field_in_its_middle_eV": [0.55, 1.0], "k_mesh": [4, 2, 1], "largest_force_eV_per_angstrom": 0.116, "relaxation_settled": true, "thickest_mixed_layer_angstrom": 0.9, "contact_atoms": 97, "contact_atoms_over_3.6_angstrom_from_the_semiconductors": 60, "structure_from_the_learned_potential": {"lattice_angstrom": [[-8.004, 0.0, 0.0], [-4.002, -12.006, 0.0], [0.575, -1.875, 37.448]], "species": ["Ti", "Ti", "Ti", "Ti", "Ti", "Cr", "Cr", "Cr", "Cr", "Cr", "Cr", "Cr", "Cr", "Cr", "Cr", "Cr", "Cr", "Cr", "Cr", "Cr", "Ti", "Ti", "Ti", "Ti", "Ti", "P", "P", "P", "P", "P", "P", "P", "Ti", "In", "In", "In", "In", "In", "In", "P", "P", "P", "P", "P", "P", "Ga", "Ga", "Ga", "Ga", "Ga", "Ga", "P", "P", "P", "P", "P", "P", "In", "In", "In", "In", "In", "In", "P", "P", "P", "P", "P", "P", "Ga", "Ga", "Ga", "Ga", "Ga", "Ga", "P", "P", "P", "P", "P", "P", "In", "In", "In", "In", "In", "In", "P", "P", "P", "P", "P", "P", "Ga", "Ga", "Ga", "Ga", "Ga", "Ga", "P", "P", "P", "P", "P", "P", "In", "In", "In", "In", "In", "In", "P", "P", "P", "P", "P", "P", "Ga", "Ga", "Ga", "Ga", "Ti", "Ga", "Ga", "P", "P", "P", "P", "P", "P", "P", "Ti", "Ti", "Ti", "Ti", "Ti", "Cr", "Cr", "Cr", "Cr", "Cr", "Ti", "Ti", "Ti", "Ti", "Ti", "Cr", "Cr", "Cr", "Cr", "Cr", "Cr", "Cr", "Cr", "Cr", "Cr", "Cr", "Cr", "Cr", "Cr", "Cr", "Ti", "Ti", "Ti", "Ti", "Ti", "Cr", "Cr", "Cr", "Cr", "Cr", "Ti", "Ti", "Ti", "Ti", "Ti", "Cr", "Cr", "Cr", "Cr", "Cr", "Cr", "Cr", "Cr", "Cr", "Cr", "Cr", "Cr", "Cr", "Cr", "Cr", "Ti", "Ti", "Ti", "Ti", "Ti", "Cr", "Cr", "Cr", "Cr", "Cr"], "cartesian_positions_angstrom": [[-9.894, -6.532, -15.736], [-5.853, -8.917, -15.713], [-1.896, -1.725, -15.716], [-9.87, -11.355, -15.706], [-5.92, -4.133, -15.678], [-7.928, -0.446, -14.27], [-7.901, -7.792, -14.284], [-3.906, -2.962, -14.262], [-7.867, -10.107, -14.235], [-3.908, -5.315, -14.249], [-1.923, -4.132, -14.248], [-9.835, -8.961, -14.226], [-5.828, -11.304, -14.197], [-3.855, -10.168, -14.197], [-3.861, -7.727, -14.192], [-5.883, -6.51, -14.173], [-3.885, -0.532, -14.167], [-5.896, -1.753, -14.161], [-7.908, -2.954, -14.157], [-7.907, -5.324, -14.149], [-1.902, -1.727, -12.716], [-9.918, -6.545, -12.726], [-5.74, -8.808, -12.668], [-9.788, -11.48, -12.627], [-5.999, -4.122, -12.564], [-7.418, -1.474, -12.301], [-4.416, -1.947, -12.304], [-7.37, -6.789, -12.286], [-4.438, -6.351, -12.289], [-7.125, -11.091, -12.256], [-11.037, -9.114, -12.245], [-8.852, -4.147, -12.234], [-8.495, -8.944, -11.772], [-6.006, -2.235, -9.97], [-1.979, -1.893, -9.925], [-5.939, -5.448, -9.91], [-9.902, -6.295, -9.918], [-6.023, -9.54, -9.896], [-10.126, -10.744, -9.856], [-8.078, -9.949, -8.397], [-3.942, -5.994, -8.359], [-4.052, -10.049, -8.335], [-3.994, -2.006, -8.337], [-7.931, -5.981, -8.33], [-7.996, -2.013, -8.317], [-7.999, -7.981, -7.025], [-7.989, -4.003, -7.007], [-3.988, -7.998, -7.043], [-3.958, -4.004, -7.013], [-8.02, -11.989, -7.06], [-0.047, -0.022, -6.996], [-10.0, -8.0, -5.719], [-1.976, -4.002, -5.699], [-5.99, -8.013, -5.723], [-5.974, -4.006, -5.713], [-10.02, -11.997, -5.728], [-6.044, -12.008, -5.711], [-10.005, -10.005, -4.164], [-2.001, -6.003, -4.164], [-6.003, -10.005, -4.164], [-6.003, -6.003, -4.164], [-6.003, -2.001, -4.164], [-2.001, -2.001, -4.164], [-8.004, -10.005, -2.616], [-8.004, -6.003, -2.616], [-4.002, -10.005, -2.616], [-4.002, -6.003, -2.616], [-4.002, -2.001, -2.616], [-8.004, -2.001, -2.616], [-8.004, -8.004, -1.308], [-8.004, -4.002, -1.308], [-4.002, -8.004, -1.308], [-4.002, -4.002, -1.308], [-8.004, -12.006, -1.308], [0.0, 0.0, -1.308], [-10.005, -8.004, 0.0], [-2.001, -4.002, 0.0], [-6.003, -8.004, 0.0], [-6.003, -4.002, 0.0], [-10.005, -12.006, 0.0], [-6.003, -12.006, 0.0], [-10.005, -10.005, 1.549], [-2.001, -6.003, 1.549], [-6.003, -10.005, 1.549], [-6.003, -6.003, 1.549], [-6.003, -2.001, 1.549], [-2.001, -2.001, 1.549], [-8.004, -10.005, 3.098], [-8.004, -6.003, 3.098], [-4.002, -10.005, 3.098], [-4.002, -6.003, 3.098], [-4.002, -2.001, 3.098], [-8.004, -2.001, 3.098], [-8.004, -8.004, 4.406], [-8.004, -4.002, 4.406], [-4.002, -8.004, 4.406], [-4.002, -4.002, 4.406], [-8.004, -12.006, 4.406], [0.0, 0.0, 4.406], [-9.99, -8.014, 5.671], [-2.01, -3.979, 5.686], [-6.018, -8.041, 5.726], [-5.998, -3.995, 5.687], [-9.989, -12.038, 5.762], [-6.018, -12.015, 5.802], [-9.871, -6.007, 7.169], [-6.106, -6.001, 7.202], [-9.865, -9.98, 7.222], [-6.018, -2.058, 7.31], [-2.03, -2.052, 7.323], [-6.087, -9.992, 7.357], [-3.969, -6.17, 8.542], [-3.899, -10.024, 8.776], [-8.007, -5.568, 8.782], [-8.029, -2.123, 8.878], [-4.04, -2.207, 8.897], [-8.052, -9.804, 9.078], [-7.971, -7.581, 9.855], [-3.97, -4.326, 9.914], [-7.993, -0.074, 9.929], [-4.073, -7.931, 10.024], [-10.044, -9.741, 10.704], [-8.063, -3.257, 11.005], [-4.096, -1.451, 11.118], [-6.035, -0.088, 11.412], [-5.955, -7.085, 11.417], [-5.828, -4.756, 11.431], [-2.121, -4.405, 11.461], [-9.939, -7.488, 11.476], [-1.809, 0.004, 11.489], [-5.872, -9.777, 11.576], [-8.112, -5.941, 12.578], [-7.979, -10.855, 12.669], [-4.041, -8.414, 12.691], [-7.941, -1.112, 12.843], [-4.034, -3.639, 12.842], [-2.651, -6.016, 13.029], [-6.714, -3.535, 13.09], [-6.768, -8.399, 13.103], [-2.654, -1.258, 13.129], [-10.648, -10.741, 13.132], [-5.293, -1.208, 13.697], [-9.343, -8.472, 13.685], [-1.296, -3.53, 13.71], [-5.333, -6.001, 13.712], [-5.296, -10.811, 13.8], [-9.319, -5.997, 15.12], [-7.37, -7.174, 15.131], [-7.356, -4.822, 15.151], [-3.342, -7.224, 15.153], [-9.283, -10.814, 15.176], [-7.347, -9.642, 15.172], [-3.328, 0.007, 15.188], [-5.323, -8.389, 15.181], [-3.333, -4.796, 15.188], [-3.338, -9.562, 15.191], [-7.312, -2.37, 15.204], [-5.314, -3.606, 15.203], [-3.326, -2.435, 15.206], [-1.284, -1.199, 15.227], [-7.308, -0.002, 15.231], [-1.306, -3.604, 16.702], [-5.302, -1.203, 16.712], [-5.314, -10.799, 16.729], [-9.318, -8.406, 16.685], [-5.329, -6.009, 16.697], [-2.656, -6.006, 17.176], [-6.655, -3.611, 17.198], [-2.65, -1.205, 17.211], [-10.652, -10.802, 17.205], [-6.662, -8.403, 17.183], [-3.994, -3.611, 17.709], [-7.986, -1.203, 17.714], [-7.991, -10.806, 17.691], [-3.996, -8.397, 17.69], [-8.001, -6.007, 17.67], [-1.976, -2.429, 19.23], [-5.972, -0.027, 19.227], [-5.977, -9.624, 19.221], [-9.983, -7.228, 19.193], [-5.993, -4.831, 19.23], [-8.015, -3.606, 19.225], [-4.014, -1.208, 19.227], [-4.013, -10.797, 19.228], [-8.016, -8.401, 19.208], [-4.036, -6.003, 19.209], [-1.978, -4.78, 19.203], [-5.978, -2.388, 19.232], [-5.974, -11.983, 19.228], [-9.98, -9.579, 19.21], [-5.994, -7.183, 19.225], [-4.002, -3.616, 20.736], [-7.986, -1.194, 20.722], [-7.982, -10.814, 20.705], [-3.998, -8.392, 20.724], [-8.004, -6.006, 20.728], [-2.668, -6.006, 21.18], [-6.663, -3.615, 21.272], [-2.641, -1.206, 21.252], [-10.638, -10.801, 21.241], [-6.657, -8.399, 21.255]]}, "structure_relaxed_in_r2scan": {"lattice_angstrom": [[-8.004, 0.0, 0.0], [-4.002, -12.006, 0.0], [0.571, -1.88, 37.417]], "species": ["Ti", "Ti", "Ti", "Ti", "Ti", "Cr", "Cr", "Cr", "Cr", "Cr", "Cr", "Cr", "Cr", "Cr", "Cr", "Cr", "Cr", "Cr", "Cr", "Cr", "Ti", "Ti", "Ti", "Ti", "Ti", "P", "P", "P", "P", "P", "P", "P", "Ti", "In", "In", "In", "In", "In", "In", "P", "P", "P", "P", "P", "P", "Ga", "Ga", "Ga", "Ga", "Ga", "Ga", "P", "P", "P", "P", "P", "P", "In", "In", "In", "In", "In", "In", "P", "P", "P", "P", "P", "P", "Ga", "Ga", "Ga", "Ga", "Ga", "Ga", "P", "P", "P", "P", "P", "P", "In", "In", "In", "In", "In", "In", "P", "P", "P", "P", "P", "P", "Ga", "Ga", "Ga", "Ga", "Ga", "Ga", "P", "P", "P", "P", "P", "P", "In", "In", "In", "In", "In", "In", "P", "P", "P", "P", "P", "P", "Ga", "Ga", "Ga", "Ga", "Ti", "Ga", "Ga", "P", "P", "P", "P", "P", "P", "P", "Ti", "Ti", "Ti", "Ti", "Ti", "Cr", "Cr", "Cr", "Cr", "Cr", "Ti", "Ti", "Ti", "Ti", "Ti", "Cr", "Cr", "Cr", "Cr", "Cr", "Cr", "Cr", "Cr", "Cr", "Cr", "Cr", "Cr", "Cr", "Cr", "Cr", "Ti", "Ti", "Ti", "Ti", "Ti", "Cr", "Cr", "Cr", "Cr", "Cr", "Ti", "Ti", "Ti", "Ti", "Ti", "Cr", "Cr", "Cr", "Cr", "Cr", "Cr", "Cr", "Cr", "Cr", "Cr", "Cr", "Cr", "Cr", "Cr", "Cr", "Ti", "Ti", "Ti", "Ti", "Ti", "Cr", "Cr", "Cr", "Cr", "Cr"], "cartesian_positions_angstrom": [[-9.887, -6.53, -15.697], [-5.858, -8.914, -15.671], [-1.887, -1.726, -15.699], [-9.868, -11.34, -15.663], [-5.909, -4.128, -15.647], [-7.92, -0.472, -14.236], [-7.885, -7.78, -14.233], [-3.888, -2.938, -14.233], [-7.843, -10.109, -14.174], [-3.884, -5.314, -14.209], [-1.942, -4.12, -14.22], [-9.799, -8.966, -14.178], [-5.79, -11.291, -14.171], [-3.845, -10.154, -14.175], [-3.858, -7.717, -14.197], [-5.879, -6.503, -14.15], [-3.874, -0.516, -14.184], [-5.895, -1.736, -14.138], [-7.901, -2.967, -14.124], [-7.893, -5.305, -14.108], [-1.903, -1.694, -12.745], [-9.899, -6.568, -12.752], [-5.704, -8.777, -12.651], [-9.761, -11.482, -12.625], [-5.947, -4.091, -12.547], [-7.42, -1.517, -12.241], [-4.404, -1.919, -12.261], [-7.343, -6.769, -12.222], [-4.419, -6.348, -12.241], [-7.078, -11.129, -12.206], [-11.027, -9.09, -12.21], [-8.967, -4.148, -12.188], [-8.487, -8.952, -11.8], [-6.008, -2.321, -9.975], [-1.965, -1.895, -9.954], [-5.977, -5.48, -9.939], [-9.924, -6.274, -9.953], [-6.028, -9.561, -9.898], [-10.15, -10.76, -9.87], [-8.097, -9.954, -8.421], [-3.966, -5.991, -8.39], [-4.053, -10.05, -8.341], [-3.997, -2.014, -8.367], [-7.952, -5.983, -8.344], [-7.993, -2.01, -8.325], [-8.011, -7.988, -7.043], [-8.001, -4.002, -7.015], [-3.996, -7.994, -7.059], [-3.964, -4.008, -7.037], [-8.026, -12.001, -7.079], [-0.05, -0.022, -7.004], [-10.009, -7.999, -5.724], [-1.987, -4.001, -5.702], [-6.0, -8.011, -5.73], [-5.98, -4.004, -5.717], [-10.02, -12.0, -5.728], [-6.05, -12.007, -5.714], [-10.005, -10.005, -4.164], [-2.001, -6.003, -4.164], [-6.003, -10.005, -4.164], [-6.003, -6.003, -4.164], [-6.003, -2.001, -4.164], [-2.001, -2.001, -4.164], [-8.004, -10.005, -2.616], [-8.004, -6.003, -2.616], [-4.002, -10.005, -2.616], [-4.002, -6.003, -2.616], [-4.002, -2.001, -2.616], [-8.004, -2.001, -2.616], [-8.004, -8.004, -1.308], [-8.004, -4.002, -1.308], [-4.002, -8.004, -1.308], [-4.002, -4.002, -1.308], [-8.004, -12.006, -1.308], [0.0, 0.0, -1.308], [-10.005, -8.004, 0.0], [-2.001, -4.002, 0.0], [-6.003, -8.004, 0.0], [-6.003, -4.002, 0.0], [-10.005, -12.006, 0.0], [-6.003, -12.006, 0.0], [-10.005, -10.005, 1.549], [-2.001, -6.003, 1.549], [-6.003, -10.005, 1.549], [-6.003, -6.003, 1.549], [-6.003, -2.001, 1.549], [-2.001, -2.001, 1.549], [-8.004, -10.005, 3.098], [-8.004, -6.003, 3.098], [-4.002, -10.005, 3.098], [-4.002, -6.003, 3.098], [-4.002, -2.001, 3.098], [-8.004, -2.001, 3.098], [-8.004, -8.004, 4.406], [-8.004, -4.002, 4.406], [-4.002, -8.004, 4.406], [-4.002, -4.002, 4.406], [-8.004, -12.006, 4.406], [0.0, 0.0, 4.406], [-9.991, -8.012, 5.67], [-2.012, -3.982, 5.686], [-6.02, -8.044, 5.721], [-5.998, -3.987, 5.683], [-9.989, -12.03, 5.758], [-6.026, -12.018, 5.784], [-9.862, -6.006, 7.176], [-6.103, -6.0, 7.194], [-9.872, -9.973, 7.238], [-6.02, -2.049, 7.312], [-2.034, -2.048, 7.323], [-6.122, -10.002, 7.352], [-3.969, -6.173, 8.543], [-3.934, -10.033, 8.738], [-7.995, -5.58, 8.773], [-8.032, -2.107, 8.868], [-4.045, -2.2, 8.897], [-8.056, -9.82, 9.084], [-8.002, -7.583, 9.879], [-3.979, -4.324, 9.914], [-7.986, -0.062, 9.944], [-4.115, -7.966, 10.0], [-10.088, -9.7, 10.673], [-8.07, -3.25, 11.001], [-4.111, -1.434, 11.134], [-6.06, -0.046, 11.441], [-5.957, -7.058, 11.431], [-5.831, -4.758, 11.45], [-2.137, -4.398, 11.462], [-9.92, -7.468, 11.482], [-1.807, 0.004, 11.489], [-5.884, -9.752, 11.569], [-8.056, -5.948, 12.678], [-7.964, -10.845, 12.749], [-4.016, -8.378, 12.681], [-7.951, -1.125, 12.846], [-4.044, -3.632, 12.865], [-2.638, -5.996, 13.041], [-6.738, -3.524, 13.115], [-6.742, -8.402, 13.152], [-2.656, -1.256, 13.142], [-10.638, -10.69, 13.169], [-5.298, -1.205, 13.731], [-9.334, -8.467, 13.689], [-1.305, -3.553, 13.728], [-5.326, -5.99, 13.722], [-5.289, -10.81, 13.78], [-9.314, -5.991, 15.14], [-7.353, -7.168, 15.152], [-7.346, -4.816, 15.17], [-3.336, -7.207, 15.144], [-9.289, -10.811, 15.195], [-7.331, -9.644, 15.185], [-3.315, 0.001, 15.202], [-5.302, -8.395, 15.184], [-3.331, -4.788, 15.185], [-3.345, -9.563, 15.186], [-7.327, -2.361, 15.204], [-5.31, -3.599, 15.207], [-3.333, -2.44, 15.206], [-1.291, -1.2, 15.21], [-7.316, -0.012, 15.222], [-1.308, -3.602, 16.714], [-5.303, -1.204, 16.728], [-5.308, -10.81, 16.731], [-9.315, -8.408, 16.684], [-5.317, -6.003, 16.702], [-2.651, -6.008, 17.183], [-6.646, -3.609, 17.206], [-2.64, -1.202, 17.218], [-10.648, -10.805, 17.212], [-6.656, -8.405, 17.184], [-3.985, -3.609, 17.711], [-7.982, -1.206, 17.72], [-7.983, -10.803, 17.7], [-3.987, -8.403, 17.687], [-7.994, -6.009, 17.682], [-1.969, -2.427, 19.231], [-5.959, -0.025, 19.239], [-5.965, -9.623, 19.226], [-9.971, -7.236, 19.201], [-5.98, -4.833, 19.228], [-8.018, -3.61, 19.225], [-4.008, -1.201, 19.234], [-4.006, -10.804, 19.231], [-8.013, -8.412, 19.218], [-4.025, -6.012, 19.209], [-1.966, -4.783, 19.206], [-5.961, -2.387, 19.234], [-5.966, -11.978, 19.236], [-9.968, -9.582, 19.219], [-5.975, -7.182, 19.222], [-3.996, -3.608, 20.738], [-7.979, -1.202, 20.73], [-7.974, -10.809, 20.73], [-3.989, -8.406, 20.73], [-7.99, -6.007, 20.734], [-2.665, -6.006, 21.184], [-6.659, -3.615, 21.263], [-2.63, -1.198, 21.26], [-10.631, -10.817, 21.26], [-6.65, -8.399, 21.253]]}}], "notes_on_the_results": {"notes": ["in cells 1 and 2 the two interfaces together are rich in the semiconductor's anions, as the search could choose among a face's endings and add atoms; a real contact with fewer to draw on could have another barrier", "in 1 of its 2 cells the two crystals have mixed, so the interface isn't abrupt: the barrier there is that of the mixed layer found, and not of the contact's own crystal and face, and the interface energy includes the heat of that reaction, as far as this thin cell and short search let it go", "the search could add or remove atoms at the chemical potentials given, as if from a reservoir, and the interface energy includes what that gained; had the two crystals been their only source, with pure elements left over or the alloy's proportions shifted, the same cells would give 0.10 J/m², or less if those elements reacted in turn", "along (001) this ordered alloy is a stack of pure planes, and the search tried only three of each face's four endings, so which parent compound's layer meets the contact, and a surplus of up to a plane, may come from that limit or from only a slight preference"]}, "run_times": ["structure search with the learned potential PET-MAD, 2 runs (201 to 251 atoms): 1,205 to 1,418 s each on 16 vCPUs (AMD EPYC).", "r²SCAN relaxation in our DFT code (251 atoms): 578 s on 60 vCPUs (AMD EPYC).", "r²SCAN single point in our DFT code (251 atoms): 884 s on 60 vCPUs (AMD EPYC).", "r²SCAN relaxation in our DFT code (201 atoms): 316 s on 16 vCPUs (AMD EPYC).", "r²SCAN single point in our DFT code (201 atoms): 122 s on 60 vCPUs (AMD EPYC)."]}